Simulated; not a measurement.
{"formula": "GdFeO3", "space_group": "Pnma", "property": "the phonon spectrum, its stability, and the vibrational entropy and zero-point energy", "method": {"name": "harmonic phonons, starting from the crystal as relaxed in r²SCAN+U (U = 2.5 eV on Fe)", "program": "dft", "settings": {"functional": "r2SCAN+U"}, "run_in": "r²SCAN+U", "as_run": ["The LO–TO splitting is from Born charges and ε∞ found by perturbation theory with PBEsol+U, on the crystal as relaxed in that, with a U of 3.5 eV on Fe."], "by_quantity": ["standard entropy: r²SCAN+U, harmonic, at 298 K", "heat capacity: r²SCAN+U, harmonic, at constant volume, at 298 K", "highest phonon at Γ without LO–TO splitting: r²SCAN+U, harmonic"], "in_general": "Force constants come from frozen waves, after relaxing the crystal again if the functional is another, and the LO–TO splitting from Born charges. Anharmonicity is left out, so a structure that heat keeps stable can have imaginary modes. Soft modes depend strongly on the cell, and therefore on the functional. Nine in ten simple crystals' entropies lie within 6% of measured ones (76 tests; CRC Handbook; Robie and Hemingway, 1995). The DFT code gives the forces and Born charges. Our own scripts find the force constants and frequencies at the calculated wavevectors. phonopy interpolates between them, and the scripts sum over its modes."}, "notes": ["Dispersion: every mode's frequency in cm⁻¹ along three lines from Γ, in the reciprocal axes of the conventional cell, up to the wave that doubles the primitive cell. A point with * is interpolated. At ζ = 0 the modes have the field of a long wave along that line."], "structure": {"cell": {"a": 5.619, "b": 7.684, "c": 5.348}, "sites": [["Gd", "4c", 0.0638, 0.25, 0.4832], ["Fe", "4a", 0, 0, 0], ["O", "4c", 0.4653, 0.25, 0.604], ["O", "8d", 0.1988, 0.554, 0.6968]], "relaxed_in": "r²SCAN+U (U = 2.5 eV on Fe)", "starting_structure": "a measured one from the Crystallography Open Database"}, "values": {"has_no_imaginary_phonon_by_r²SCAN+U": true, "lowest_optical_phonon_at_Γ_(negative_if_imaginary)_by_r²SCAN+U_in_cm⁻¹": 83, "highest_phonon_at_Γ_without_the_LO_shift_by_r²SCAN+U_in_cm⁻¹": 649, "lowest_phonon_among_the_waves_that_double_the_cell_(negative_if_imaginary)_by_r²SCAN+U_in_cm⁻¹": 68, "most_imaginary_phonon_(negative_or_0_if_there_is_none)_by_r²SCAN+U_in_cm⁻¹": 0, "top_of_the_phonon_spectrum_by_r²SCAN+U_in_cm⁻¹": 650, "mean_phonon_frequency_by_r²SCAN+U_in_cm⁻¹": 321, "ratio_of_the_lowest_phonon_gap's_upper_edge_to_its_lower_(1_if_there_is_no_gap)_by_r²SCAN+U": 1.09, "zero-point_energy_by_r²SCAN+U_in_meV_per_atom": 59.6, "vibrational_entropy_at_298_K_by_r²SCAN+U_in_J/(K·mol_of_atoms)": 20.8, "harmonic_heat_capacity_at_298_K_by_r²SCAN+U_in_J/(K·mol_of_atoms)": 20.0}, "notes_on_the_results": {"notes": ["Harmonic phonons with r²SCAN+U, by frozen waves at 8 distinct wavevectors, interpolated by phonopy from a superlattice that is at least 10 Å across. With its moments it has less symmetry than is printed, which can split modes. The LO–TO splitting is from Born charges and ε∞ found by perturbation theory with PBEsol+U, on the crystal as relaxed in that, with a U of 3.5 eV on Fe.", "Stability: no mode is imaginary at the wavevectors that were calculated, and the interpolation finds none between them, though it can miss a weak instability to a uniform strain.", "At Γ the optical modes are at 83, 102, 108, 109, 112, 126, 136, 147, 157, 159, 163, 166, 172, 189, 201, 239, 240, 245, 248, 253, 268, 281, 288, 291, 305, 305, 306, 315, 324, 325, 333, 340, 346, 346, 348, 349, 385, 393, 413, 416, 421, 421, 454, 468, 474, 486, 487, 490, 514, 516, 527, 527, 529, 543, 599, 621 and 649 cm⁻¹. That is without the field of a longitudinal wave, which raises no mode above the highest. The whole spectrum's top is 650 cm⁻¹.", "On the zone's boundary, where a wave doubles the cell, the lowest mode at each point is 68 cm⁻¹ at q = (0, 1/2, 0), 69 cm⁻¹ at q = (1/2, 0, 1/2), 77 cm⁻¹ at q = (1/2, 1/2, 0), 79 cm⁻¹ at q = (1/2, 0, 0), 82 cm⁻¹ at q = (0, 0, 1/2), 82 cm⁻¹ at q = (1/2, 1/2, 1/2) and 83 cm⁻¹ at q = (0, 1/2, 1/2). The softest has 70% of its kinetic energy on Gd, 16% on Fe and 13% on O, and moves the atoms mostly along c. Gd moves furthest. Here q is in the reciprocal axes of the conventional cell.", "Branches, with each element's share of their kinetic energy: 56 from 0 to 552 cm⁻¹ (58% O, 21% Gd, 21% Fe); 4 from 599 to 650 cm⁻¹ (95% O). The gap between them is 47 cm⁻¹ wide, and the frequency of its upper edge is 1.09 times that of its lower edge.", "The mean frequency is 321 cm⁻¹. By element it is 129 for Gd, 257 for Fe and 406 for O. At 298 K the root-mean-square displacement along one axis, averaged over all directions, is 0.069 Å for Gd, 0.063 Å for Fe and 0.076 Å for O.", "The zero-point energy is 59.6 meV per atom, and the vibrational free energy, with it, is 30 meV per atom at 298 K, −61 at 600 K and −239 at 1000 K. At 298 K the entropy is 20.8 and the heat capacity at constant volume 20.0 J/(K·mol of atoms), which is 80% of 3R. These leave out anharmonicity, thermal expansion and the spins' part.", "Along (ζ, 0, 0), ζ = 0: 0 (×3), 83, 102, 108, 109, 112, 126, 136, 147, 157, 159, 163, 166, 172, 192, 201, 239, 245, 248, 253, 256, 268, 281, 288, 293, 305, 306, 315, 324, 325, 333, 340, 346, 346, 348, 349, 385, 393, 397, 413, 421, 421, 454, 468, 474, 483, 486, 487, 490, 516, 527, 527, 529, 543, 599, 607, 621, 649; ζ = 1/4*: 46, 54, 79, 87, 95, 109, 114, 116, 116, 118, 132, 140, 162, 167, 188, 191, 197, 207, 241, 242, 248, 251, 262, 271, 273, 280, 286, 286, 304, 317, 323, 325, 330, 338, 347, 350, 351, 360, 374, 398, 404, 423, 424, 433, 444, 446, 474, 478, 486, 498, 501, 513, 525, 528, 530, 534, 613, 614, 625, 648; ζ = 1/2: 79 (×2), 87 (×2), 102 (×2), 103 (×2), 122 (×2), 125 (×2), 165 (×2), 220 (×2), 223 (×2), 224 (×2), 245 (×2), 260 (×2), 265 (×2), 283 (×2), 312 (×2), 315 (×2), 335 (×2), 350 (×2), 357 (×2), 402 (×2), 414 (×2), 423 (×2), 453 (×2), 462 (×2), 496 (×2), 515 (×2), 519 (×2), 533 (×2), 625 (×2), 636 (×2).", "Along (0, ζ, 0), ζ = 0: 0 (×3), 83, 102, 108, 109, 112, 126, 136, 147, 157, 163, 165, 172, 186, 189, 201, 239, 240, 245, 248, 253, 281, 288, 291, 293, 305, 306, 308, 315, 324, 325, 333, 346, 346, 348, 349, 385, 393, 413, 416, 421, 421, 454, 466, 468, 474, 486, 487, 493, 514, 516, 527, 529, 543, 599, 609, 621, 649; ζ = 1/4*: 37, 41, 64, 85, 100, 101, 104, 115, 125, 127, 143, 148, 166, 170, 171, 187, 197, 213, 232, 241, 246, 246, 249, 272, 284, 292, 294, 302, 308, 311, 317, 320, 324, 326, 342, 343, 355, 359, 382, 387, 412, 413, 429, 429, 455, 458, 465, 478, 487, 493, 498, 511, 513, 523, 525, 539, 608, 614, 630, 648; ζ = 1/2: 68 (×2), 76 (×2), 99 (×2), 111 (×2), 128 (×2), 133 (×2), 169 (×2), 179 (×2), 216 (×2), 235 (×2), 243 (×2), 256 (×2), 294 (×2), 294 (×2), 304 (×2), 318 (×2), 327 (×2), 335 (×2), 372 (×2), 373 (×2), 411 (×2), 444 (×2), 452 (×2), 459 (×2), 503 (×2), 508 (×2), 511 (×2), 528 (×2), 617 (×2), 643 (×2).", "Along (0, 0, ζ), ζ = 0: 0 (×3), 83, 102, 108, 109, 112, 126, 136, 147, 157, 159, 163, 166, 188, 189, 201, 239, 240, 245, 248, 268, 273, 288, 291, 305, 305, 306, 315, 318, 325 (×2), 333, 340, 346, 348, 349, 360, 393, 413, 416, 421, 421, 454, 468, 474, 482, 487, 490, 514, 514, 516, 527, 527, 529, 599, 606, 621, 649; ζ = 1/4*: 48, 50, 88, 90, 91, 104, 105, 113, 116, 118, 123, 151, 160, 179, 183, 189, 203, 212, 228, 229, 241, 266, 269, 270, 277, 287, 290, 294, 299, 312, 313, 322, 326, 346, 351, 352, 353, 356, 364, 388, 406, 417, 425, 428, 440, 442, 453, 473, 480, 507, 511, 513, 524, 527, 530, 544, 614, 619, 624, 650; ζ = 1/2: 82 (×2), 85 (×2), 86 (×2), 102 (×2), 113 (×2), 140 (×2), 171 (×2), 211 (×2), 212 (×2), 228 (×2), 246 (×2), 253 (×2), 283 (×2), 283 (×2), 298 (×2), 323 (×2), 332 (×2), 356 (×2), 357 (×2), 400 (×2), 401 (×2), 414 (×2), 442 (×2), 454 (×2), 476 (×2), 518 (×2), 530 (×2), 546 (×2), 625 (×2), 642 (×2)."]}, "run_times": {"this_calculation": ["r²SCAN+U single point, 136 runs (spin-polarised): from 30 s (20 atoms, 64 k-points) to 5.2 min (40 atoms, 32 k-points) on 16 vCPUs, summing to 4.5 h.", "PBEsol+U single point (20 atoms, 36 k-points, spin-polarised): 29 s on 4 vCPUs (AMD EPYC).", "PBEsol+U single point (20 atoms, 180 k-points, spin-polarised): 34 s on 16 vCPUs (AMD EPYC).", "PBEsol+U relaxation (20 atoms, 36 k-points, spin-polarised, 6 steps): 41 s on 16 vCPUs (AMD EPYC).", "PBEsol+U single point with band energies, 2 runs (20 atoms, 180 k-points, spin-polarised): 55 s (bands at 102 k-points) and 71 s (bands at 5 k-points) on 16 vCPUs.", "PBEsol+U DFPT permittivity and Born charges with their ground state (20 atoms, 72 k-points, 288-point k-mesh for the field's response in a reduced basis, spin-polarised): 5.6 min on 16 vCPUs (AMD EPYC).", "phonopy, phonon spectrum and thermal properties from given force constants (20 atoms): 5 s on 4 vCPUs (AMD EPYC).", "phonopy, phonon dispersion from given force constants (20 atoms): 2 s on 4 vCPUs (AMD EPYC).", "Together these used 75 vCPU-hours."]}}